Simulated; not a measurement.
{"title": "Selective deposition: binding and first reactions of MoCp₂H₂ [bis(cyclopentadienyl)dihydridomolybdenum] on methylated amorphous SiO₂ (a model of SiOCH), with 2.8 Si–CH₃ and 1.4 OH per nm²", "notation": "A star marks what is bound to the surface. Cp is cyclopentadienyl.", "series": [{"series": "Selective deposition: MoCp₂H₂ [bis(cyclopentadienyl)dihydridomolybdenum] on each surface", "what_changes": "the surface"}, {"series": "Selective deposition: each precursor on methylated amorphous SiO₂ (a model of SiOCH), with 2.8 Si–CH₃ and 1.4 OH per nm²", "what_changes": "the precursor"}], "method": {"slab": "The slab was cut from a glass that the learned potential PET-MAD-S 1.6 quenched from the melt, and that r²SCAN+rVV10 relaxed to zero stress. Its lower part is held, and the cut bonds there are capped with H or OH. That potential chose which silanols to condense, and CH₃ then took the place of four of the six OH that were left. One OH lies in the open, and the other is sheltered, on a Si that also bears a CH₃. r²SCAN+rVV10 relaxed that, and found none of a learned potential's annealed forms lower. For this record DFT relaxed all but the 34 held atoms of the slab's 109 (Si₂₉C₄H₂₀O₅₆), in a periodic cell of 12.05 by 12.04 Å at 91° (1.45 nm²) that is 32.5 Å high.", "dft": "Plane-wave PAW DFT, with a cutoff of 540 eV (around which the plane waves fade out), the Γ point alone, Gaussian smearing of 0.01 eV and a dipole correction. Each gas is one molecule in a box, at the same cutoff. Structures were converged on r²SCAN+rVV10's own forces, to 0.03 eV/Å unless a doubt says otherwise, by our optimiser, in which a learned potential only chooses the next point. Each energy is then a single point with a search for lower electronic states, magnetic ones included. The values in HSE06-D3(BJ), optB88-vdW, rev-vdW-DF2 and ωB97M-V are such single points on r²SCAN+rVV10's structures, and not those methods' own minima or saddles.", "search_for_poses": "Poses of the whole molecule were proposed by the learned potential PET-MAD-S 1.6.0 and another learned potential, from 240 starts and by brief heating. DFT relaxed 7 of the lowest. The bound state is the lowest that stayed whole, of those and of the reactions' own starts, and a lower one may exist.", "search_for_reactions": "The sorts of reaction were chosen by rule, from the molecule's groups and the face's sites. Each was searched with the potential PET-MAD (PET-MAD-S 1.6, learned from r²SCAN without spin), with D3(BJ) added, from many docked starts at a few sites of each kind and from the lowest poses, by climbing from half-made bonds and by driving them. A second search with a learned potential proposed further paths. DFT followed the likeliest paths of the likeliest sorts, going by their tops and by how firmly their products are held. A product is its own path's, and a lower one may lie at another site. A saddle has a negative curvature in DFT, and was followed down on both sides. No barrier was searched for between the gas, the bound state and a path's own start. A lower path, or another reaction altogether, may exist.", "warnings": "The optimiser's points go through the program's interface for dynamics, which can warn of a trajectory's energy whenever the search jumps to an unrelated structure. A real change of electronic state at a given structure shows against its single point, and is then listed as a doubt.", "states": "All of these are r²SCAN+rVV10's, unless a key names another method. An atom's number is its place in the cell, and a bonded neighbour is any atom within about 1.3 times the sum of the covalent radii, which at a saddle can be a mere contact. Energies count from the surface before the step, with any arriving gas far away. An imaginary wavenumber is from DFT's curvature along a direction that the optimiser's model gave, so its size is a lower limit. A slab's gap and edges are those of the whole thin slab at its k-points, surface states and underside included, so they aren't the material's own. Where a molecule has no bound empty level, its LUMO is a state of its box. The dipole is the whole cell's, and is positive where its positive end is on top. Lists of vibrations hold the other atoms still, and so can give a smaller imaginary one. Positions are those of the molecule and the atoms that hold it, with the vacuum along +z."}, "known_errors": ["This method's transition states missed our check against measurements: r²SCAN+rVV10 put 18 of 19, mostly of small molecules on silicon and metals, lower against the gas than experiments do, and was off by 0.38 eV on average (76% of their mean size, or 3.7 decades in a rate at 250 °C), and rev-vdW-DF2 by 0.30 eV (59%). A second check judged r²SCAN+rVV10's mean errors by pass marks that we fixed beforehand. Its measurements are mostly of small molecules, and its desorptions mostly of weakly bound ones, near 200 K. The 55 free-energy barriers to desorption from metals were 22% off, mostly too high, which passes, but is no better than guessing one value for all (rev-vdW-DF2 was 30% off, mostly too low, and misses). Without Au and Ag r²SCAN+rVV10's error is 32%, which would miss. The 31 on bare oxides and graphite were 18% off, which passes (rev-vdW-DF2 was 29% off, and misses). The 20 prefactors of desorption were 1.5 decades off, mostly too high, which only just passes, but is no better than guessing one value for all. The 16 free-energy barriers to a first reaction on metals were 26% off, mostly too low, which misses (rev-vdW-DF2 was 26% off, mostly too low, and misses). The 14 free-energy barriers to a layer's decomposition on metals were 51% off, mostly too high, which misses, and is no better than guessing one value for all (rev-vdW-DF2 was 50% off, and misses). The worst was four times too high, in a perfect layer that left its fragments no free site, and 3 more layers gave no value. The 10 chances that a precursor reacts at a collision were 4.2 decades off, too high in 8, which misses, and is no better than guessing one value for all (rev-vdW-DF2 was 4.0 decades off, too high in 8, and misses). About half of those references are our estimates from the dose that saturates a face, whereas the calculation is for its best site. The 12 chances that H₂ or CH₄ reacts at a collision with a metal were 1.6 decades off, too high in 12, which passes (rev-vdW-DF2 was 1.0 decades off, too high in 10, and passes). The 43 full layers' densities were 27% off, which misses. On metals the outcome was right for 42 of 43 molecules that react on heating, and 18 of 27 that leave whole, which misses. Another 5 of its slowest cases hadn't ended. No rate was checked for a precursor of Mo, Ru or Hf, on a native oxide, or for any precursor on a layer.", "In r²SCAN+rVV10, 39 bound states moved by 0.02 eV on average (1% of the binding), and by 0.2 eV at most. The tops of 34 fastest reactions moved by 0.11 eV (11% of the barrier): four were lower by 0.1 to 0.5 eV, and three were higher, the worst by 0.8 and 1.2 eV. Once a slower reaction's top fell by 0.5 eV, which made it the fastest. Both searches share their potentials and their rules for sites, so they can miss the same path.", "Outside the rates, energies are electronic ones, extrapolated to no smearing, with no zero-point, thermal or entropy terms and no spin–orbit coupling. They hold for this slab and coverage, and the slab's size wasn't varied for this case.", "The face is one ideal slab, without steps, defects or impurities other than any that its description names, and it carries one such molecule in each cell.", "These are calculated steps on ideal slabs, and no forecast of whether or where a film grows, even where the methods agree. A rule that we built on such steps called 22 of 50 published cases of selective deposition rightly (44%), where always saying “no selectivity” gets 25.", "The SiOCH slab may not be in its lowest form. "], "doubts": ["This is one patch of 1.5 nm² of one glass, whose sites differ from each other and from other patches'. It has strained small rings, and hollows about 5 Å deep. Its methyls are all on top, where a real low-k film also has them inside, and often pores."], "binding": {"value": {"quantity": "adsorption energy, which is negative where it binds. With its sign turned it's the barrier to desorption, if none lies in the way of adsorption", "eV": {"r²SCAN+rVV10": -0.89, "HSE06-D3(BJ)": -1.02, "optB88-vdW": -1.05, "rev-vdW-DF2": -0.8, "ωB97M-V": -0.96}, "agreement": "The slab's 5 methods with dispersion agree on the sign, and span 0.25 eV, or 28% of r²SCAN+rVV10's value."}, "relaxed_poses_above_the_lowest_in_r²SCAN+rVV10_eV": "0.00, 0.00, 0.00, 0.02, 0.03, 0.14, 0.21. These are the relaxations' own energies, before any search for a lower magnetic state.", "held_by": "1 dihydrogen bond between its H and the face's H", "shortest_distances_Å": {"its H to the face's H": 1.62}, "states": {"the surface alone": {"bonded_neighbours_Å": {"H107": "O106 0.96"}, "bader_charges_e": {"H107": 0.61}, "gap_eV": {"r²SCAN+rVV10": 6.29, "HSE06-D3(BJ)": 7.33}, "band_edges_from_the_vacuum_eV": {"r²SCAN+rVV10": {"highest_filled": -7.73, "lowest_empty": -1.43}, "HSE06-D3(BJ)": {"highest_filled": -8.57, "lowest_empty": -1.24}}, "dipole_e_Å": -0.13}, "the free molecule": {"bonded_neighbours_Å": {"Mo110": "H132 1.68, H131 1.68, 10 C at 2.23 to 2.33", "H132": "Mo110 1.68"}, "bader_charges_e": {"Mo110": 1.35, "H132": -0.27}, "homo_lumo_gap_eV": {"r²SCAN+rVV10": 3.4, "HSE06-D3(BJ)": 3.9}}, "the bound molecule": {"bonded_neighbours_Å": {"H107": "O106 0.99", "Mo110": "H131 1.66, H132 1.70, 10 C at 2.24 to 2.34", "H132": "Mo110 1.70"}, "bader_charges_e": {"H107": 0.61, "Mo110": 1.34, "H132": -0.32, "sum over the atoms from the gas": 0.08}, "gap_eV": {"r²SCAN+rVV10": 2.97, "HSE06-D3(BJ)": 3.7}, "dipole_e_Å": 0.21}}, "vibrations": {"method": "r²SCAN+rVV10, harmonic, with imaginary wavenumbers written as negative", "moving_atoms": "C10H12Mo", "zero_point_energy_less_the_reactants_eV": 0.04, "wavenumbers_per_cm": [3258, 3254, 3246, 3244, 3240, 3238, 3229, 3228, 3223, 3220, 2016, 1871, 1449, 1446, 1444, 1443, 1391, 1384, 1374, 1363, 1278, 1277, 1124, 1123, 1088, 1084, 1075, 1065, 1025, 1017, 1012, 1008, 976, 945, 931, 901, 877, 868, 864, 853, 847, 845, 825, 816, 808, 805, 786, 771, 767, 640, 618, 615, 609, 604, 422, 418, 381, 346, 332, 319, 164, 141, 82, 70, 53, 50, 43, 37, 18]}, "positions_Å": "O106 10.97 0.90 15.96; H107 11.88 0.59 16.17; Mo110 14.10 0.35 17.53; C111 12.39 -0.67 18.66; C112 12.90 -1.65 17.76; C113 14.25 -1.91 18.08; C114 14.61 -1.10 19.20; C115 13.45 -0.34 19.56; H116 11.38 -0.30 18.67; H117 12.35 -2.11 16.95; H118 14.91 -2.58 17.55; H119 15.56 -1.11 19.70; H120 13.38 0.34 20.39; C121 15.64 1.98 17.83; C122 15.42 1.91 16.42; C123 14.07 2.25 16.16; C124 13.42 2.53 17.39; C125 14.40 2.38 18.43; H126 16.58 1.83 18.33; H127 16.15 1.61 15.69; H128 13.61 2.26 15.18; H129 12.39 2.83 17.50; H130 14.23 2.56 19.48; H131 15.28 -0.40 16.64; H132 13.37 -0.04 16.05"}, "reactions": [{"sort": "exchange of its C₅H₅ with the face's O–H", "equation": "O–H* + MoCp₂H₂ → O–MoH₂(C₅H₅)* + CpH", "reacting_bonds": {"where_the_path's_search_began": "at an OH bonded to one Si, with that group's own hydrogen", "bonds_to_form": ["H107–C123", "Mo110–O106"], "bonds_to_break": ["O106–H107"], "bonds_free_to_break_or_stay": ["Mo110–C121", "Mo110–C122", "Mo110–C123", "Mo110–C124", "Mo110–C125"]}, "outcome": "One saddle was found on the path. The product has a lower form, which a learned potential found and DFT relaxed, and the way to it wasn't calculated.", "values": [{"quantity": "barrier, from the bound molecule to the highest saddle", "eV": {"r²SCAN+rVV10": 1.82, "HSE06-D3(BJ)": 1.99, "optB88-vdW": 1.66, "rev-vdW-DF2": 1.71, "ωB97M-V": 2.08}, "agreement": "The slab's 5 methods with dispersion span 0.42 eV, or 23% of r²SCAN+rVV10's value."}, {"quantity": "energy of the highest saddle, from the reactants apart", "eV": {"r²SCAN+rVV10": 0.93, "HSE06-D3(BJ)": 0.98, "optB88-vdW": 0.61, "rev-vdW-DF2": 0.9, "ωB97M-V": 1.13}, "agreement": "The slab's 5 methods with dispersion agree on the sign, and span 0.52 eV, or 56% of r²SCAN+rVV10's value."}, {"quantity": "reaction energy with all the products on the surface, from the reactants apart", "eV": {"r²SCAN+rVV10": -0.25, "HSE06-D3(BJ)": -0.17, "optB88-vdW": -0.51, "rev-vdW-DF2": -0.2, "ωB97M-V": -0.07}, "agreement": "The slab's 5 methods with dispersion agree on the sign, and span 0.44 eV, or 176% of r²SCAN+rVV10's value."}, {"quantity": "reaction energy with the by-product in the gas, from the reactants apart", "eV": {"r²SCAN+rVV10": 1.25, "HSE06-D3(BJ)": 1.21, "optB88-vdW": 0.95, "rev-vdW-DF2": 1.2, "ωB97M-V": 1.25}, "agreement": "The slab's 5 methods with dispersion agree on the sign, and span 0.30 eV, or 24% of r²SCAN+rVV10's value."}, {"quantity": "the same, with the product in its settled form", "eV": {"r²SCAN+rVV10": 1.0, "HSE06-D3(BJ)": 0.95, "optB88-vdW": 0.68, "rev-vdW-DF2": 0.98, "ωB97M-V": 0.96}, "agreement": "The slab's 5 methods with dispersion agree on the sign, and span 0.32 eV, or 32% of r²SCAN+rVV10's value."}, {"quantity": "desorption energy of the by-product, which includes the surface's relaxation afterwards, with no barrier searched for", "eV": {"r²SCAN+rVV10": 1.49, "HSE06-D3(BJ)": 1.38, "optB88-vdW": 1.46, "rev-vdW-DF2": 1.4, "ωB97M-V": 1.31}, "agreement": "The slab's 5 methods with dispersion agree on the sign, and span 0.18 eV, or 12% of r²SCAN+rVV10's value."}], "states": [{"state": "the path's start", "is": "a minimum", "energy_eV": -0.89, "lengths_Å": {"H107–C123": 2.78, "Mo110–O106": 3.53, "O106–H107": 0.99, "Mo110–C121": 2.33, "Mo110–C122": 2.35, "Mo110–C123": 2.29, "Mo110–C124": 2.24, "Mo110–C125": 2.27}, "bonded_neighbours_Å": {"O106": "H107 0.99, Si71 1.60", "H107": "O106 0.99", "Mo110": "H131 1.66, H132 1.70, 10 C at 2.24 to 2.35", "C121": "H126 1.08, C122 1.42, C125 1.43, Mo110 2.33", "C122": "H127 1.08, C121 1.42, C123 1.42, Mo110 2.35", "C123": "H128 1.08, C122 1.42, C124 1.43, Mo110 2.29", "C124": "H129 1.08, C123 1.43, C125 1.43, Mo110 2.24", "C125": "H130 1.08, C121 1.43, C124 1.43, Mo110 2.27"}, "bader_charges_e": {"O106": -1.49, "H107": 0.61, "Mo110": 1.34, "C121": -0.12, "C122": -0.11, "C123": -0.15, "C124": -0.16, "C125": -0.15, "sum over the atoms from the gas": 0.08}, "gap_eV": {"r²SCAN+rVV10": 2.97, "HSE06-D3(BJ)": 3.7}, "dipole_e_Å": 0.21}, {"state": "the saddle", "is": "a saddle", "energy_eV": 0.93, "lengths_Å": {"H107–C123": 1.16, "Mo110–O106": 2.88, "O106–H107": 1.76, "Mo110–C121": 2.35, "Mo110–C122": 2.28, "Mo110–C123": 2.38, "Mo110–C124": 2.21, "Mo110–C125": 2.29}, "angles_deg": {"O106–H107–C123": 161, "Mo110–C123–H107": 71, "H107–O106–Mo110": 52, "C121–Mo110–O106": 126, "C122–Mo110–O106": 94, "C123–Mo110–O106": 66, "C124–Mo110–O106": 82, "C125–Mo110–O106": 119}, "imaginary_wavenumber_per_cm": 230, "bonded_neighbours_Å": {"O106": "Si71 1.56", "H107": "C123 1.16", "Mo110": "H131 1.65, H132 1.67, 10 C at 2.21 to 2.39", "C121": "H126 1.08, C122 1.40, C125 1.42, Mo110 2.35", "C122": "H127 1.08, C121 1.40, C123 1.49, Mo110 2.28", "C123": "H128 1.10, H107 1.16, C122 1.49, C124 1.50, Mo110 2.38", "C124": "H129 1.08, C125 1.42, C123 1.50, Mo110 2.21", "C125": "H130 1.08, C121 1.42, C124 1.42, Mo110 2.29"}, "bader_charges_e": {"O106": -1.58, "H107": 0.19, "Mo110": 1.48, "C121": -0.07, "C122": -0.14, "C123": -0.11, "C124": -0.19, "C125": -0.12}, "gap_eV": {"r²SCAN+rVV10": 2.7, "HSE06-D3(BJ)": 3.6}, "dipole_e_Å": 0.72}, {"state": "the path's end", "is": "a minimum", "energy_eV": -0.25, "lengths_Å": {"H107–C123": 1.09, "Mo110–O106": 2.1, "O106–H107": 2.21, "Mo110–C121": 2.3, "Mo110–C122": 2.31, "Mo110–C123": 2.81, "Mo110–C124": 2.28, "Mo110–C125": 2.25}, "bonded_neighbours_Å": {"O106": "Si71 1.57, Mo110 2.10", "H107": "C123 1.09", "Mo110": "H131 1.66, H132 1.68, O106 2.10, 9 C at 2.25 to 2.40", "C121": "H126 1.08, C125 1.42, C122 1.42, Mo110 2.30", "C122": "H127 1.08, C121 1.42, C123 1.51, Mo110 2.31", "C123": "H107 1.09, H128 1.10, C122 1.51, C124 1.52", "C124": "H129 1.08, C125 1.43, C123 1.52, Mo110 2.28", "C125": "H130 1.08, C121 1.42, C124 1.43, Mo110 2.25"}, "bader_charges_e": {"O106": -1.51, "H107": 0.05, "Mo110": 1.63, "C121": -0.11, "C122": -0.14, "C123": 0.09, "C124": -0.17, "C125": -0.15}, "gap_eV": {"r²SCAN+rVV10": 3.3, "HSE06-D3(BJ)": 4.17}, "dipole_e_Å": 0.57}, {"state": "the surface after the step", "is": "a minimum", "lengths_Å": {"Mo110–O106": 1.89}, "bonded_neighbours_Å": {"O106": "Si71 1.62, Mo110 1.89", "Mo110": "H132 1.67, H131 1.67, O106 1.89, C111 2.15, C112 2.20, C115 2.23, C113 2.36, C114 2.38"}, "bader_charges_e": {"O106": -1.43, "Mo110": 1.51}, "gap_eV": {"r²SCAN+rVV10": 2.25, "HSE06-D3(BJ)": 3.38}, "band_edges_from_the_vacuum_eV": {"r²SCAN+rVV10": {"highest_filled": -4.32, "lowest_empty": -2.07}, "HSE06-D3(BJ)": {"highest_filled": -4.95, "lowest_empty": -1.56}}, "dipole_e_Å": 0.08}, {"state": "the leaving gas", "is": "a molecule of C₅H₆", "lengths_Å": {"H107–C123": 1.1}, "bonded_neighbours_Å": {"H107": "C123 1.10", "C121": "H126 1.08, C122 1.35, C125 1.46", "C122": "H127 1.08, C121 1.35, C123 1.50", "C123": "H128 1.10, H107 1.10, C122 1.50, C124 1.50", "C124": "H129 1.08, C125 1.35, C123 1.50", "C125": "H130 1.08, C124 1.35, C121 1.46"}, "bader_charges_e": {"H107": 0.03, "C121": -0.04, "C122": -0.05, "C123": 0.02, "C124": -0.05, "C125": -0.04}, "homo_lumo_gap_eV": {"r²SCAN+rVV10": 4.15, "HSE06-D3(BJ)": 5.0}}, {"state": "the settled product", "bonded_neighbours_Å": {"O106": "Si71 1.62, Mo110 1.88", "Mo110": "H131 1.67, H132 1.67, O106 1.88, C111 2.17, C115 2.22, C112 2.23, C114 2.36, C113 2.36"}, "bader_charges_e": {"O106": -1.43, "Mo110": 1.51}, "gap_eV": {"r²SCAN+rVV10": 2.35, "HSE06-D3(BJ)": 3.49}, "dipole_e_Å": 0.17}], "vibrations_at_its_top": {"method": "r²SCAN+rVV10, harmonic, with imaginary wavenumbers written as negative", "moving_atoms": "C10H13MoO", "zero_point_energy_less_the_reactants_eV": 0.02, "wavenumbers_per_cm": [3263, 3263, 3249, 3240, 3240, 3233, 3230, 3222, 3215, 2990, 2252, 2025, 2008, 1475, 1459, 1457, 1455, 1432, 1393, 1389, 1385, 1289, 1283, 1273, 1135, 1111, 1099, 1098, 1083, 1078, 1068, 1049, 1028, 1025, 972, 966, 952, 937, 912, 899, 887, 880, 869, 860, 853, 846, 835, 835, 815, 809, 803, 776, 723, 638, 617, 613, 569, 438, 411, 380, 362, 327, 299, 288, 265, 194, 162, 101, 93, 78, 63, 52, 31, 26, -243]}, "positions_Å": {"the saddle": "Si71 10.39 0.75 14.61; O106 11.24 0.99 15.90; H107 12.76 1.85 15.69; Mo110 13.75 0.49 17.22; C111 11.76 -0.41 18.18; C112 12.53 -1.47 17.65; C113 13.78 -1.50 18.35; C114 13.78 -0.43 19.29; C115 12.53 0.24 19.18; H116 10.81 -0.08 17.80; H117 12.22 -2.14 16.87; H118 14.57 -2.21 18.19; H119 14.57 -0.20 19.99; H120 12.22 1.11 19.74; C121 15.74 1.69 16.87; C122 14.95 1.70 15.71; C123 13.70 2.48 15.93; C124 13.74 2.69 17.41; C125 14.99 2.27 17.93; H126 16.73 1.27 16.95; H127 15.28 1.31 14.76; H128 13.54 3.35 15.27; H129 12.96 3.20 17.97; H130 15.33 2.37 18.95; H131 15.16 -0.36 17.11; H132 13.77 -0.39 15.79", "the surface after the step": "Si71 10.29 0.71 14.48; O106 11.13 0.82 15.86; Mo110 11.59 -0.39 17.23; C111 10.12 -1.41 18.42; C112 10.87 -2.42 17.70; C113 12.19 -2.43 18.25; C114 12.28 -1.45 19.24; C115 11.03 -0.79 19.35; H116 9.08 -1.18 18.29; H117 10.51 -3.07 16.92; H118 13.00 -3.06 17.90; H119 13.17 -1.19 19.79; H120 10.79 0.01 20.04; H131 12.92 0.31 17.96; H132 12.73 -1.27 16.39"}}, {"sort": "exchange of its H with the face's O–H", "equation": "O–H* + MoCp₂H₂ → O–MoH(C₅H₅)₂* + H₂", "reacting_bonds": {"where_the_path's_search_began": "at an OH bonded to one Si, with that group's own hydrogen", "bonds_to_form": ["H107–H132", "Mo110–O106"], "bonds_to_break": ["O106–H107", "Mo110–H132"]}, "outcome": "One saddle was found on the path.", "values": [{"quantity": "barrier, from the bound molecule to the highest saddle", "eV": {"r²SCAN+rVV10": 1.96, "HSE06-D3(BJ)": 2.12, "optB88-vdW": 1.75, "rev-vdW-DF2": 1.84, "ωB97M-V": 2.03}, "agreement": "The slab's 5 methods with dispersion span 0.37 eV, or 19% of r²SCAN+rVV10's value."}, {"quantity": "energy of the highest saddle, from the reactants apart", "eV": {"r²SCAN+rVV10": 1.07, "HSE06-D3(BJ)": 1.11, "optB88-vdW": 0.7, "rev-vdW-DF2": 1.04, "ωB97M-V": 1.08}, "agreement": "The slab's 5 methods with dispersion agree on the sign, and span 0.41 eV, or 38% of r²SCAN+rVV10's value."}, {"quantity": "reaction energy with all the products on the surface, from the reactants apart", "eV": {"r²SCAN+rVV10": -0.59, "HSE06-D3(BJ)": -0.56, "optB88-vdW": -0.93, "rev-vdW-DF2": -0.56, "ωB97M-V": -0.64}, "agreement": "The slab's 5 methods with dispersion agree on the sign, and span 0.37 eV, or 63% of r²SCAN+rVV10's value."}, {"quantity": "reaction energy with the by-product in the gas, from the reactants apart", "eV": {"r²SCAN+rVV10": -0.52, "HSE06-D3(BJ)": -0.46, "optB88-vdW": -0.82, "rev-vdW-DF2": -0.49, "ωB97M-V": -0.53}, "agreement": "The slab's 5 methods with dispersion agree on the sign, and span 0.36 eV, or 69% of r²SCAN+rVV10's value."}, {"quantity": "desorption energy of the by-product, which includes the surface's relaxation afterwards, with no barrier searched for", "eV": {"r²SCAN+rVV10": 0.07, "HSE06-D3(BJ)": 0.1, "optB88-vdW": 0.11, "rev-vdW-DF2": 0.07, "ωB97M-V": 0.11}, "agreement": "The slab's 5 methods with dispersion agree on the sign, and span 0.04 eV, about a value near zero."}], "states": [{"state": "the saddle", "is": "a saddle", "energy_eV": 1.07, "lengths_Å": {"H107–H132": 0.79, "Mo110–O106": 2.8, "O106–H107": 1.71, "Mo110–H132": 2.3}, "angles_deg": {"O106–H107–H132": 158, "Mo110–H132–H107": 86, "H107–O106–Mo110": 58, "H132–Mo110–O106": 56}, "imaginary_wavenumber_per_cm": 501, "bonded_neighbours_Å": {"O106": "Si71 1.56", "H107": "H132 0.79", "Mo110": "H131 1.66, 10 C at 2.22 to 2.35", "H132": "H107 0.79"}, "bader_charges_e": {"O106": -1.56, "H107": 0.16, "Mo110": 1.47, "H132": -0.17}, "gap_eV": {"r²SCAN+rVV10": 1.72, "HSE06-D3(BJ)": 2.72}, "dipole_e_Å": 0.62}, {"state": "the path's end", "is": "a minimum", "energy_eV": -0.59, "lengths_Å": {"H107–H132": 0.75, "Mo110–O106": 2.07, "O106–H107": 2.47, "Mo110–H132": 3.95}, "bonded_neighbours_Å": {"O106": "Si71 1.57, Mo110 2.07", "H107": "H132 0.75", "Mo110": "H131 1.67, O106 2.07, 10 C at 2.23 to 2.40", "H132": "H107 0.75"}, "bader_charges_e": {"O106": -1.51, "H107": 0.05, "Mo110": 1.59, "H132": -0.05}, "gap_eV": {"r²SCAN+rVV10": 2.58, "HSE06-D3(BJ)": 3.54}, "dipole_e_Å": 0.41}, {"state": "the surface after the step", "is": "a minimum", "lengths_Å": {"Mo110–O106": 2.07}, "bonded_neighbours_Å": {"O106": "Si71 1.57, Mo110 2.07", "Mo110": "H131 1.67, O106 2.07, 10 C at 2.24 to 2.39"}, "bader_charges_e": {"O106": -1.51, "Mo110": 1.59}, "gap_eV": {"r²SCAN+rVV10": 2.55, "HSE06-D3(BJ)": 3.5}, "band_edges_from_the_vacuum_eV": {"r²SCAN+rVV10": {"highest_filled": -3.75, "lowest_empty": -1.2}, "HSE06-D3(BJ)": {"highest_filled": -4.3, "lowest_empty": -0.8}}, "dipole_e_Å": 0.45}]}], "rates": {"about": "Rates are by transition-state theory, from each named method's energies on r²SCAN+rVV10's structures, with a value for each temperature. The spread is the range of the methods' logarithms. rev-vdW-DF2 and optB88-vdW are close kin, so their agreement shows little. Gases are ideal, with their translation, rigid rotation, symmetry number and spin. Calculated vibrations are r²SCAN+rVV10's harmonic ones, of the whole molecule and of the surface's light atoms that it engages. A small imaginary one counts as real, and any under 50 cm⁻¹ is raised to that. Estimated vibrations come from a rule of ours, which turns a gas's rigid motions into soft vibrations and is fitted to calculated ones, so their prefactors are only typical ones. On 919 calculated states, most of them outside that fit, it misses the free energy's thermal part by 12% on average (about 13-fold in a rate at 280 °C), and by far more with bulky ligands, so it's shifted to match a like calculated state where there is one. Every site is taken to cover 0.2 nm², to match the calculated one, to ignore its neighbours and to trap each molecule that strikes it while it's empty. Desorption follows from that by detailed balance. “At once” marks a constant over kT/h, about 10¹³ s⁻¹, where this theory fails and no spread is given. A reaction's rate is how fast an unreacted site is converted for good, if that were its only reaction. A product can fall back until its by-product leaves, or until a further step uses it up, which is assumed to take a second. Only the time that a site spends unreacted is counted, so a rate can exceed that step's. The rate includes the wait for a molecule, so it can't exceed the collisions, and methods that all reach that limit may still differ on the barrier. Tunnelling, other conformers and a weakly bound molecule's free gliding are left out, so the spread isn't the whole error. These are single steps on an ideal face, and not rates of growth.", "celsius": [150, 250, 350, 450], "gas_pressure_Pa": 10, "log10_collisions_with_a_site_per_second": [4.2, 4.2, 4.1, 4.1], "the_whole_molecule": {"vibrations": "calculated", "entropy_of_adsorption_J_per_mol_K_at_250_C_and_1_bar": -177, "desorption": {"log10_prefactor_per_second_at_250_C": 17.2, "arrhenius_activation_energy_eV_at_250_C": {"r²SCAN+rVV10": 0.76, "rev-vdW-DF2": 0.68, "optB88-vdW": 0.92, "HSE06-D3(BJ)": 0.89, "ωB97M-V": 0.83}, "log10_rate_constant_per_second": {"r²SCAN+rVV10": [8.1, 9.9, 11.0, 11.8], "rev-vdW-DF2": [9.1, 10.7, 11.7, 12.4], "optB88-vdW": [6.2, 8.3, 9.7, 10.7], "HSE06-D3(BJ)": [6.6, 8.6, 10.0, 10.9], "ωB97M-V": [7.3, 9.2, 10.5, 11.4], "spread": [2.9, 2.4, 2.0, 1.7]}}, "log10_share_of_sites_taken_if_it_did_not_react": {"r²SCAN+rVV10": [-3.9, -5.7, -6.9, -7.7], "rev-vdW-DF2": [-4.9, -6.5, -7.6, -8.3], "optB88-vdW": [-2.0, -4.1, -5.6, -6.6], "HSE06-D3(BJ)": [-2.3, -4.4, -5.8, -6.8], "ωB97M-V": [-3.1, -5.0, -6.3, -7.3], "spread": [2.9, 2.4, 2.0, 1.7]}}, "reactions": [{"equation": "O–H* + MoCp₂H₂ → O–MoH₂(C₅H₅)* + CpH", "vibrations": "calculated", "over_its_transition_state_from_the_bound_molecule": {"log10_prefactor_per_second_at_250_C": 11.6, "arrhenius_activation_energy_eV_at_250_C": {"r²SCAN+rVV10": 1.77, "rev-vdW-DF2": 1.66, "optB88-vdW": 1.61, "HSE06-D3(BJ)": 1.95, "ωB97M-V": 2.04}, "log10_rate_constant_per_second": {"r²SCAN+rVV10": [-9.5, -5.5, -2.8, -0.8], "rev-vdW-DF2": [-8.2, -4.4, -1.9, 0.0], "optB88-vdW": [-7.7, -4.0, -1.5, 0.3], "HSE06-D3(BJ)": [-11.6, -7.2, -4.2, -2.0], "ωB97M-V": [-12.7, -8.1, -4.9, -2.7], "spread": [5.0, 4.1, 3.4, 3.0]}}, "log10_reverse_rate_constant_per_second": {"r²SCAN+rVV10": [-0.1, 2.5, 4.2, 5.5], "rev-vdW-DF2": [0.7, 3.1, 4.8, 6.0], "optB88-vdW": [0.6, 3.0, 4.7, 5.9], "HSE06-D3(BJ)": [0.2, 2.7, 4.4, 5.6], "ωB97M-V": [-0.3, 2.3, 4.1, 5.3], "spread": [1.0, 0.8, 0.7, 0.7]}, "desorption_of_its_by_product": {"log10_prefactor_per_second_at_250_C": 19.1, "arrhenius_activation_energy_eV_at_250_C": {"r²SCAN+rVV10": 1.34, "rev-vdW-DF2": 1.25, "optB88-vdW": 1.3, "HSE06-D3(BJ)": 1.23, "ωB97M-V": 1.16}, "log10_rate_constant_per_second": {"r²SCAN+rVV10": [3.2, 6.2, 8.3, 9.7], "rev-vdW-DF2": [4.2, 7.1, 9.0, 10.4], "optB88-vdW": [3.6, 6.5, 8.5, 10.0], "HSE06-D3(BJ)": [4.4, 7.2, 9.1, 10.5], "ωB97M-V": [5.3, 7.9, 9.7, 11.0], "spread": [2.1, 1.7, 1.4, 1.3]}}, "log10_chance_that_a_colliding_molecule_reacts_before_it_leaves": {"r²SCAN+rVV10": [-17.6, -15.4, -13.8, -12.6], "rev-vdW-DF2": [-17.3, -15.1, -13.6, -12.4], "optB88-vdW": [-13.9, -12.3, -11.2, -10.4], "HSE06-D3(BJ)": [-18.2, -15.8, -14.2, -13.0], "ωB97M-V": [-20.0, -17.3, -15.4, -14.0], "spread": [6.1, 5.0, 4.2, 3.6]}, "log10_rate_per_site_per_second_if_it_were_the_only_reaction": {"r²SCAN+rVV10": [-13.4, -11.2, -9.6, -8.5], "rev-vdW-DF2": [-13.1, -10.9, -9.4, -8.3], "optB88-vdW": [-9.6, -8.1, -7.1, -6.3], "HSE06-D3(BJ)": [-14.0, -11.6, -10.0, -8.9], "ωB97M-V": [-15.8, -13.1, -11.3, -9.9], "spread": [6.2, 5.0, 4.2, 3.6]}}, {"equation": "O–H* + MoCp₂H₂ → O–MoH(C₅H₅)₂* + H₂", "vibrations": "calculated and estimated", "over_its_transition_state_from_the_bound_molecule": {"log10_prefactor_per_second_at_250_C": 12.4, "arrhenius_activation_energy_eV_at_250_C": {"r²SCAN+rVV10": 1.88, "rev-vdW-DF2": 1.76, "optB88-vdW": 1.67, "HSE06-D3(BJ)": 2.04, "ωB97M-V": 1.96}, "log10_rate_constant_per_second": {"r²SCAN+rVV10": [-10.0, -5.8, -2.8, -0.7], "rev-vdW-DF2": [-8.6, -4.6, -1.9, 0.1], "optB88-vdW": [-7.6, -3.8, -1.2, 0.7], "HSE06-D3(BJ)": [-12.0, -7.3, -4.2, -1.9], "ωB97M-V": [-10.9, -6.5, -3.4, -1.2], "spread": [4.4, 3.5, 3.0, 2.6]}}, "log10_reverse_rate_constant_per_second": {"r²SCAN+rVV10": [-7.4, -3.5, -0.8, 1.1], "rev-vdW-DF2": [-6.6, -2.8, -0.3, 1.6], "optB88-vdW": [-7.0, -3.2, -0.5, 1.4], "HSE06-D3(BJ)": [-7.3, -3.4, -0.8, 1.1], "ωB97M-V": [-8.0, -4.0, -1.2, 0.8], "spread": [1.4, 1.2, 0.9, 0.8]}, "desorption_of_its_by_product": "at once", "log10_chance_that_a_colliding_molecule_reacts_before_it_leaves": {"r²SCAN+rVV10": [-18.1, -15.6, -13.9, -12.6], "rev-vdW-DF2": [-17.7, -15.3, -13.6, -12.3], "optB88-vdW": [-13.8, -12.1, -10.9, -10.0], "HSE06-D3(BJ)": [-18.5, -15.9, -14.1, -12.8], "ωB97M-V": [-18.2, -15.7, -13.9, -12.6], "spread": [4.7, 3.8, 3.2, 2.8]}, "log10_rate_per_site_per_second_if_it_were_the_only_reaction": {"r²SCAN+rVV10": [-13.9, -11.4, -9.7, -8.4], "rev-vdW-DF2": [-13.5, -11.1, -9.4, -8.2], "optB88-vdW": [-9.5, -7.9, -6.7, -5.9], "HSE06-D3(BJ)": [-14.3, -11.8, -10.0, -8.7], "ωB97M-V": [-14.0, -11.5, -9.8, -8.5], "spread": [4.8, 3.9, 3.3, 2.8]}}]}, "run_times": ["placing of the adsorbate's starts, by geometry alone: 4 s on 4 vCPUs (Intel Xeon).", "relaxations with a learned potential, and not DFT, 2 runs (132 atoms): 2 to 75 s each on one shared H100.", "anneals by molecular dynamics, and relaxations with a learned potential, and not DFT, 4 runs (121 to 132 atoms): 34 to 105 s each on one shared H100.", "search for poses with the learned potential PET-MAD-S 1.6.0 and D3 (132 atoms): 1,149 s on 16 vCPUs (AMD EPYC).", "r²SCAN+rVV10 relaxation, with the learned potential PET-MAD choosing the steps, 17 runs (109 to 132 atoms): 42 to 355 s each on 16 vCPUs (AMD EPYC, Intel Xeon).", "r²SCAN+rVV10 single point, with a search for lower electronic states, 21 runs (109 to 132 atoms): 48 to 590 s each on 16 vCPUs (AMD EPYC, Intel Xeon).", "r²SCAN+rVV10 relaxation of a molecule in the DFT code, with the learned potential PET-MAD choosing the steps, 5 runs (2 to 23 atoms): 24 to 298 s each on 8 vCPUs (AMD EPYC, Intel Xeon).", "r²SCAN+rVV10 single point of a molecule in the DFT code, with a search for lower electronic states, 4 runs (2 to 23 atoms): 27 to 106 s each on 8 vCPUs (AMD EPYC, Intel Xeon).", "search for the step's paths with the learned potential PET-MAD and D3(BJ), 2 runs (132 atoms): 3,889 to 6,070 s each on 32 vCPUs (AMD EPYC, Intel Xeon).", "first guesses at the step's saddles with the learned potential PET-MAD and D3(BJ), 2 runs (132 atoms): 468 to 597 s each on 16 vCPUs (AMD EPYC).", "searches for saddles and their ends with a learned potential, and not DFT, 6 runs (132 atoms): 17 to 584 s each on one shared H100.", "turning groups about their bonds, with no energies, 2 runs: 2 to 4 s each on 4 vCPUs (AMD EPYC).", "checks of the proposed structures with the learned potential PET-MAD and D3(BJ), 2 runs (132 atoms): 220 to 510 s each on 8 vCPUs (Intel Xeon).", "r²SCAN+rVV10 search for saddles and their ends in the DFT code, with the learned potential PET-MAD choosing the steps, 3 runs (132 atoms): 910 to 4,517 s each on 32 vCPUs (AMD EPYC, Intel Xeon).", "rev-vdW-DF2 single point of a molecule in the DFT code, with a search for lower electronic states, 4 runs (2 to 23 atoms): 21 to 224 s each on 8 vCPUs (Intel Xeon).", "optB88-vdW single point of a molecule in the DFT code, with a search for lower electronic states, 4 runs (2 to 23 atoms): 23 to 223 s each on 8 vCPUs (AMD EPYC, Intel Xeon).", "HSE06-D3(BJ) single point of a molecule in the DFT code, with a search for lower electronic states (23 atoms): 8 s on one H200.", "ωB97M-V single point of a molecule in the DFT code, with a search for lower electronic states (23 atoms): 16 s on one H200.", "HSE06-D3(BJ) single point of a molecule in the DFT code, with a search for lower electronic states, 3 runs (2 to 11 atoms): 18 to 86 s each on 8 vCPUs (Intel Xeon).", "ωB97M-V single point of a molecule in the DFT code, with a search for lower electronic states, 3 runs (2 to 11 atoms): 64 to 364 s each on 8 vCPUs (Intel Xeon).", "rev-vdW-DF2 single point, with a search for lower electronic states, 3 runs (109 to 132 atoms): 34 to 62 s each on 16 vCPUs (AMD EPYC).", "optB88-vdW single point, with a search for lower electronic states, 3 runs (109 to 132 atoms): 43 to 126 s each on 16 vCPUs (AMD EPYC, Intel Xeon).", "HSE06-D3(BJ) single point, with a search for lower electronic states (109 atoms): 16 s on one H200.", "ωB97M-V single point, with a search for lower electronic states (109 atoms): 32 s on one H200.", "rev-vdW-DF2 single points on 4 structures in the DFT code, with a search for lower electronic states, 3 runs (132 atoms): 170 to 352 s each on 16 vCPUs (AMD EPYC, Intel Xeon).", "optB88-vdW single points on 4 structures in the DFT code, with a search for lower electronic states, 3 runs (132 atoms): 179 to 428 s each on 16 vCPUs (AMD EPYC, Intel Xeon).", "HSE06-D3(BJ) single points on 4 structures in the DFT code, with a search for lower electronic states, 3 runs (132 atoms): 947 to 1,518 s each on 16 vCPUs (AMD EPYC, Intel Xeon).", "a run of the DFT code that needed more memory, 2 runs (121 to 132 atoms): 1,273 to 1,679 s each on 16 vCPUs (AMD EPYC, Intel Xeon).", "ωB97M-V single points on 4 structures in the DFT code, with a search for lower electronic states, 2 runs (132 atoms): 2,772 to 4,803 s each on 32 vCPUs (Intel Xeon).", "HSE06-D3(BJ) single point, with a search for lower electronic states, 2 runs (121 to 132 atoms): 318 to 663 s each on 16 vCPUs (Intel Xeon).", "ωB97M-V single point, with a search for lower electronic states, 2 runs (121 to 132 atoms): 643 to 1,598 s each on 16 vCPUs (AMD EPYC, Intel Xeon).", "ωB97M-V single points on 4 structures in the DFT code, with a search for lower electronic states (132 atoms): 4,700 s on 16 vCPUs (AMD EPYC).", "r²SCAN+rVV10 force constants by finite differences in the DFT code, 18 runs (109 to 132 atoms): 140 to 1,746 s each on 16 vCPUs (AMD EPYC, Intel Xeon).", "r²SCAN+rVV10 force constants by finite differences in the DFT code, 2 runs (11 to 23 atoms): 453 to 1,501 s each on 8 vCPUs (Intel Xeon)."]}